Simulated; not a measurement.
{"formula": "BiAl(BO3)2", "space_group": "C2", "property": "phonon spectrum", "method": {"name": "harmonic phonons by finite displacements in r²SCAN", "program": "The DFT code for the forces and phonopy 4.13 for the interpolation, with our own scripts for the force constants and sums", "known_error": "In our tests of r²SCAN on insulators without moments, the highest optical frequency at Γ, without any longitudinal shift, was typically 1.3% from the measured one (91 crystals) and the entropy at 298 K 1.2% (62), with nine in ten within about 6 and 4%, but one soft polar mode was 30% too low."}, "notes": ["The force constants are from frozen waves at 9 distinct wavevectors, on a superlattice that is at least 10 Å across. One further wave was calculated apart, and the interpolation doesn't use it.", "The LO–TO splitting is from Born charges and ε∞ found by perturbation theory with r²SCAN.", "The optical frequencies at Γ are without the shift of the longitudinal modes.", "The sums over the modes are given whether or not the crystal survives to each temperature, and leave out anharmonicity and thermal expansion.", "An instability between the calculated wavevectors could be missed, as could a weak one to a uniform strain.", "The Debye temperature is that of a Debye spectrum with the same mean frequency, and can lie far from the usual one, which rests on the sound waves.", "Wavevectors q are in the reciprocal axes of the conventional cell.", "The vibrations are calculated without spin–orbit coupling, which can shift them with such heavy atoms.", "The remaining notes are on the crystal's structure and ground state.", "With spin–orbit coupling a gap in r²SCAN is usually too narrow, so it needn't be nearer the real one than the gap without."], "caution": "Some of these results are doubtful; see the notes after them.", "structure": {"cell": {"a": 7.521, "b": 5.416, "c": 6.883, "beta": 105.89}, "sites": [["Bi", "2a", 0, 0, 0], ["Al", "2b", 0, 0.7325, 0.5], ["B", "4c", 0.2474, 0.5785, 0.2807], ["O", "4c", 0.1011, 0.9245, 0.7102], ["O", "4c", 0.1571, 0.5525, 0.4228], ["O", "4c", 0.2059, 0.7332, 0.1169]], "relaxed_in": "r²SCAN", "starting_structure": "a calculated one, made by putting other elements into a structure from the Materials Project or the Crystallography Open Database and relaxing it with the learned potential PET-OMat"}, "values": {"has_imaginary_modes": false, "highest_frequency_cm-1": 1492, "optical_frequencies_at_gamma_cm-1": [113, 134, 146, 158, 169, 182, 189, 239, 249, 261, 347, 503, 517, 525, 594, 616, 643, 681, 684, 800, 823, 1011, 1029, 1195, 1206, 1375, 1449], "highest_longitudinal_frequency_at_gamma_cm-1": 1492, "frequencies_at_zone_boundary_cm-1": {"q = (1/2, 1/2, 0)": [22, 72, 88, 107, 124, 143, 164, 191, 194, 208, 241, 255, 314, 339, 462, 515, 525, 584, 635, 652, 686, 696, 796, 831, 1019, 1043, 1203, 1266, 1390, 1443], "q = (0, 0, 1/2)": [31, 38, 88, 106, 127, 145, 161, 189, 198, 210, 225, 236, 263, 355, 508, 515, 516, 607, 614, 660, 684, 720, 815, 820, 1010, 1031, 1198, 1211, 1453, 1469], "q = (1/2, 1/2, 1/2)": [38, 64, 92, 104, 127, 134, 167, 195, 197, 216, 228, 247, 320, 336, 488, 513, 526, 566, 625, 654, 686, 695, 813, 833, 1018, 1042, 1197, 1242, 1402, 1450], "q = (1, 0, 0)": [63, 77, 95, 100, 101, 158, 173, 178, 205, 225, 245, 289, 327, 346, 471, 515, 518, 532, 648, 663, 680, 700, 790, 839, 1031, 1045, 1195, 1276, 1408, 1438], "q = (1, 0, 1/2)": [72, 79, 87, 98, 101, 141, 144, 203, 208, 232, 246, 296, 322, 341, 445, 523, 527, 547, 653, 655, 683, 696, 767, 860, 1028, 1046, 1218, 1246, 1405, 1443]}, "dispersion_cm-1": {"(ζ, 0, 0)": {"ζ = 0": [0, 0, 0, 115, 143, 146, 168, 182, 182, 189, 243, 249, 261, 347, 517, 525, 563, 602, 616, 649, 684, 689, 803, 823, 1011, 1029, 1206, 1279, 1390, 1449], "ζ = 1/2*": [58, 67, 82, 102, 117, 142, 166, 191, 205, 208, 241, 263, 283, 349, 489, 518, 543, 569, 639, 658, 682, 694, 784, 837, 1024, 1033, 1202, 1277, 1392, 1450], "ζ = 1": [63, 77, 95, 100, 101, 158, 173, 178, 205, 225, 245, 289, 327, 346, 471, 515, 518, 532, 648, 663, 680, 700, 790, 839, 1031, 1045, 1195, 1276, 1408, 1438]}, "(0, ζ, 0)": {"ζ = 0": [0, 0, 0, 113, 134, 149, 158, 169, 183, 200, 239, 250, 262, 347, 503, 522, 562, 594, 616, 643, 681, 702, 800, 833, 1011, 1029, 1195, 1276, 1375, 1461], "ζ = 1/2*": [32, 70, 74, 95, 135, 154, 165, 180, 190, 203, 253, 254, 301, 336, 485, 510, 553, 559, 640, 643, 685, 699, 810, 820, 1025, 1035, 1197, 1277, 1388, 1440], "ζ = 1": [63, 77, 95, 100, 101, 158, 173, 178, 205, 225, 245, 289, 327, 346, 471, 515, 518, 532, 648, 663, 680, 700, 790, 839, 1031, 1045, 1195, 1276, 1408, 1438]}, "(0, 0, ζ)": {"ζ = 0": [0, 0, 0, 117, 135, 146, 169, 182, 189, 195, 242, 249, 261, 348, 510, 517, 525, 607, 616, 655, 684, 720, 812, 823, 1011, 1030, 1203, 1206, 1449, 1472], "ζ = 1/4*": [15, 26, 64, 110, 131, 150, 157, 185, 193, 209, 228, 247, 263, 351, 510, 514, 522, 607, 615, 658, 684, 720, 814, 822, 1010, 1030, 1200, 1209, 1451, 1470], "ζ = 1/2": [31, 38, 88, 106, 127, 145, 161, 189, 198, 210, 225, 236, 263, 355, 508, 515, 516, 607, 614, 660, 684, 720, 815, 820, 1010, 1031, 1198, 1211, 1453, 1469]}}, "density_of_states": {"bin_width_cm-1": 100, "percent_of_modes": [11, 17, 13, 5, 3, 10, 13, 2, 5, 0, 7, 2, 5, 1, 5]}, "mean_frequency_cm-1": 541, "mean_frequency_by_element_cm-1": {"Bi": 108, "Al": 485, "B": 903, "O": 502}, "debye_temperature_of_the_mean_frequency_K": 1038, "widest_gap_cm-1": 150, "branch_groups": [{"branches": 13, "range_cm-1": [0, 327], "kinetic_energy_percent": {"O": 64, "Bi": 22}}, {"branches": 1, "range_cm-1": [335, 360], "kinetic_energy_percent": {"O": 55, "Al": 34}}, {"branches": 6, "range_cm-1": [445, 671], "kinetic_energy_percent": {"O": 68, "Al": 18, "B": 13}}, {"branches": 2, "range_cm-1": [680, 721], "kinetic_energy_percent": {"B": 64, "O": 30}}, {"branches": 2, "range_cm-1": [767, 860], "kinetic_energy_percent": {"O": 74, "Al": 18}}, {"branches": 2, "range_cm-1": [1010, 1046], "kinetic_energy_percent": {"O": 91}}, {"branches": 2, "range_cm-1": [1193, 1288], "kinetic_energy_percent": {"B": 70, "O": 29}}, {"branches": 2, "range_cm-1": [1375, 1492], "kinetic_energy_percent": {"B": 70, "O": 30}}], "zero_point_energy_meV_per_atom": 100.6, "vibrational_free_energy_meV_per_atom": {"50 K": 100, "100 K": 98, "200 K": 89, "298 K": 74, "600 K": -3, "1000 K": -154}, "vibrational_entropy_J_per_K_mol_atoms": {"50 K": 2.0, "100 K": 5.6, "200 K": 12.2, "298 K": 17.7, "600 K": 30.5, "1000 K": 41.8}, "isochoric_heat_capacity_J_per_K_mol_atoms": {"50 K": 3.4, "100 K": 7.2, "200 K": 12.0, "298 K": 15.4, "600 K": 20.8, "1000 K": 23.2}, "isochoric_specific_heat_at_298_K_J_per_g_K": 0.435, "mean_on_site_force_constant_N_per_m": {"Bi": 248, "Al": 470, "B": 642, "O": 365}, "rms_displacement_along_one_axis_at_298_K_Å": null, "rms_displacement_along_one_axis_at_0_K_Å": null, "rms_displacement_by_axis_at_298_K_Å": null}, "ground_state": {"method": "r²SCAN", "program": "dft", "energy_above_hull_meV_per_atom": 26, "magnetic_order": "none"}, "notes_on_the_results": {"notes": ["No mode is imaginary at the wavevectors that were calculated. Between them the interpolation dips to 14i cm⁻¹ in a few modes, which is probably its own error. Calculated directly at q = (0, 0, 1/8), where it gave 13i, the lowest mode is 10 cm⁻¹. At its other dips, calculated directly, the lowest mode is 13 cm⁻¹ at q = (1/5, 1/5, 0).", "The zone's boundary is listed only where a wave doubles the cell. The softest mode there has 63% of its kinetic energy on Bi and 26% on O.", "The displacements are unsettled and may be far off, and the sums at 50 to 200 K are less sure than the rest, since they rest on the longest waves, which the interpolation makes too soft.", "The dispersion's lines are in the reciprocal axes of the conventional cell, and run from Γ up to the wave that doubles the primitive cell. A point with * is interpolated, which is least sure for the lowest branches, and can make a real mode imaginary. At ζ = 0 the longitudinal modes have their shift for that direction. Here the interpolation may well make the lowest modes too soft.", "The remaining notes are on the crystal's structure and ground state.", "Without spin–orbit coupling, a wide gap in r²SCAN of an oxide of Bi is typically within about 10% of the measured edge of absorption."]}, "run_times": {"this_property": ["r²SCAN single point, 145 runs: from 11 s (10 atoms, 75 k-points) to 29 s (20 atoms, 48 k-points) on 4 vCPUs (AMD EPYC), summing to 50 min.", "r²SCAN single point, 106 runs: from 14 s (40 atoms, 24 k-points) to 57 s (80 atoms, 21 k-points) on 16 vCPUs (AMD EPYC), summing to 41 min.", "r²SCAN DFPT permittivity and Born charges with their ground state (10 atoms, 75 k-points, further k-points of its own for the field's response): 5 s on 16 vCPUs (AMD EPYC).", "phonopy, phonon spectrum and thermal properties from given force constants (10 atoms): 3 s on 4 vCPUs (AMD EPYC).", "phonopy, phonon density of states from given force constants (10 atoms): 2 s on 4 vCPUs (AMD EPYC).", "phonopy, phonon dispersion from given force constants (10 atoms): 2 s on 4 vCPUs (AMD EPYC).", "Together these used 14 vCPU-hours."]}}